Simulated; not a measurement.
{"formula": "SrMg3Cl8", "space_group": "R-3m", "property": "band gap", "method": {"name": "HSE06, without phonons or spin–orbit coupling, but for the values that name the coupling", "program": "dft"}, "structure": {"cell": {"a": 7.252, "c": 20.566}, "sites": [["Sr", "3a", 0, 0, 0], ["Mg", "9d", 0.5, 0, 0.5], ["Cl", "6c", 0, 0, 0.2349], ["Cl", "18h", 0.1633, 0.8367, 0.0985]], "relaxed_in": "r²SCAN+rVV10", "starting_structure": "a calculated one from the Alexandria database"}, "values": {"band_gap_eV": 6.49, "gap_type": "direct", "valence_top_at": "Γ", "conduction_bottom_at": "Γ", "least_direct_gap_eV": 6.49, "band_gap_with_spin_orbit_eV": 6.45}, "ground_state": {"method": "r²SCAN+rVV10", "program": "dft", "energy_above_hull_meV_per_atom": 44, "band_gap_eV": 5.76, "magnetic_order": "none"}, "notes_on_the_results": {"notes": ["The gap with spin–orbit coupling is HSE06's, less the 0.04 eV that the coupling takes from the gap in r²SCAN on this structure."], "on_the_method": {"known_error": "In our tests on 19 halides to which it gave over 6 eV, HSE06 was 2 eV narrower than the measured gap on average."}}, "run_times": {"this_property": ["HSE06 single point with band energies (12 atoms, 16 k-points, bands at 2 k-points): 18 s on 16 vCPUs (Intel Xeon).", "r²SCAN single point, 2 runs (12 atoms): 11 s (50 k-points) and 13 s (5×5×5 k-mesh) on 4 vCPUs (Intel Xeon).", "r²SCAN single point with band energies, 2 runs (12 atoms, 50 k-points): 9 s (bands at 3 k-points) and 21 s (bands at 39 k-points) on 4 vCPUs (Intel Xeon).", "r²SCAN+SOC single point with band energies (12 atoms, 50 k-points, with a search for the band edges over many further k-points): 7 s on 16 vCPUs (Intel Xeon).", "Together these used 10 vCPU-minutes.", "Of these, the runs added for a study of the band edges with spin–orbit coupling (methods run: r²SCAN, r²SCAN+SOC) used 5.5 vCPU-minutes.", "A calculation may also rest on runs that weren't added for it."]}}